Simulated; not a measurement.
{"series": "on β-Si₃N₄(0001) with 6.0 NH₂ and 6.0 NH per nm²: a precursor of Si binds at N–H and loses NMe₂ as HNMe₂", "what_changes": "the rest of the precursor", "about": "These values are gathered from the members' own records, and the series may have further members that aren't given here. A pair of members is compared in the methods that have both. The methods disagree on it if two put it in opposite orders, each by more than any stated margin, and it's otherwise too close to tell if one is within that margin. Signs are counted likewise. A percentage is null where the mean size is within the margin. Agreement between methods doesn't show that they're right.", "quantities": [{"quantity": "the barrier from the lowest earlier minimum on the surface to the saddle, in eV", "methods_and_checks": ["Plane-wave PAW DFT on slabs in the DFT code, with no zero-point terms. A learned potential proposed the structures, r²SCAN+rVV10 converged them, and any other method is a single point on those. This sort of step missed our check against measurements. Against 4 measured apparent activation energies, of silanes with silica's OH and of water with Al–CH₃, with zero-point terms added, r²SCAN+rVV10 was off by 0.27 eV on average (31% of their mean size), and too low in 2. On the same structures the error was 0.26 eV (30%) in HSE06-D3(BJ), 0.28 eV (33%) in rev-vdW-DF2, 0.48 eV (56%) in RPBE. Of 5 differences over 0.3 eV between those cases, r²SCAN+rVV10 had the right sign in 3, and was off by 0.45 eV (55%) on average. One reference was measured in supercritical CO₂, and one is our slope through two measured rates. No barrier of a metal precursor, or on a nitride, was checked. As a rough test of energies, one molecule's ligand exchanges in r²SCAN+rVV10 released this share of a whole cycle's measured heat, which includes the film's condensation: 72% for Al₂O₃. RPBE has no dispersion term, so can put a state that dispersion binds, as it does a large adsorbed molecule, far too high. The methods' agreement is therefore also counted without it. A value “on a cluster” is a hybrid's on the slab, corrected to the named method on a cluster that is cut from it, and so isn't independent of that hybrid's."], "members": [{"member": "SiH(NMe₂)₃", "r²SCAN+rVV10": 1.55, "CCSD(T) on a cluster": 1.66, "HSE06-D3(BJ)": 1.51, "rev-vdW-DF2": 1.49, "RPBE": 2.13, "ωB97M-V": 1.66}, {"member": "SiMe(NMe₂)₃", "r²SCAN+rVV10": 2.07, "CCSD(T) on a cluster": 2.08, "HSE06-D3(BJ)": 2.1, "rev-vdW-DF2": 2.04, "RPBE": 2.68, "ωB97M-V": 2.06}, {"member": "SiMe₂(NMe₂)₂", "r²SCAN+rVV10": 1.72, "CCSD(T) on a cluster": 1.76, "HSE06-D3(BJ)": 1.73, "rev-vdW-DF2": 1.69, "RPBE": 2.44, "ωB97M-V": 1.76}, {"member": "SiMe₃(NMe₂)", "r²SCAN+rVV10": 1.6, "CCSD(T) on a cluster": 1.63, "HSE06-D3(BJ)": 1.61, "rev-vdW-DF2": 1.57, "RPBE": 2.22, "ωB97M-V": 1.65}], "agreement": {"margin": 0.03, "all methods but CCSD(T) on a cluster and RPBE": {"on_each_member's_sign": {"agree": 4, "disagree": 0}, "on_each_pair's_order": {"agree": 5, "disagree": 0, "too_close_to_tell": 1}}, "all methods": {"on_each_member's_sign": {"agree": 4, "disagree": 0}, "on_each_pair's_order": {"agree": 5, "disagree": 0, "too_close_to_tell": 1}}, "HSE06-D3(BJ) against r²SCAN+rVV10": {"on_each_member's_sign": {"agree": 4, "disagree": 0}, "on_each_pair's_order": {"agree": 6, "disagree": 0}, "mean_difference": 0.0025, "mean_absolute_difference_as_percent_of_the_mean_size": 1.3, "mean_absolute_difference_in_changes_between_members_as_percent_of_their_mean_size": 12.5}, "rev-vdW-DF2 against r²SCAN+rVV10": {"on_each_member's_sign": {"agree": 4, "disagree": 0}, "on_each_pair's_order": {"agree": 6, "disagree": 0}, "mean_difference": -0.0375, "mean_absolute_difference_as_percent_of_the_mean_size": 2.2, "mean_absolute_difference_in_changes_between_members_as_percent_of_their_mean_size": 5.4}, "ωB97M-V against r²SCAN+rVV10": {"on_each_member's_sign": {"agree": 4, "disagree": 0}, "on_each_pair's_order": {"agree": 5, "disagree": 0, "too_close_to_tell": 1}, "mean_difference": 0.0475, "mean_absolute_difference_as_percent_of_the_mean_size": 3.0, "mean_absolute_difference_in_changes_between_members_as_percent_of_their_mean_size": 22.0}, "CCSD(T) on a cluster against r²SCAN+rVV10": {"on_each_member's_sign": {"agree": 4, "disagree": 0}, "on_each_pair's_order": {"agree": 5, "disagree": 0, "too_close_to_tell": 1}, "mean_difference": 0.0475, "mean_absolute_difference_as_percent_of_the_mean_size": 2.7, "mean_absolute_difference_in_changes_between_members_as_percent_of_their_mean_size": 18.5}, "RPBE against r²SCAN+rVV10": {"on_each_member's_sign": {"agree": 4, "disagree": 0}, "on_each_pair's_order": {"agree": 6, "disagree": 0}, "mean_difference": 0.633, "mean_absolute_difference_as_percent_of_the_mean_size": 36.5, "mean_absolute_difference_in_changes_between_members_as_percent_of_their_mean_size": 25.6}}}, {"quantity": "the largest rise on the whole way from the reactants to the products, any desorption included, in eV", "methods_and_checks": ["Plane-wave PAW DFT on slabs in the DFT code, with no zero-point terms. A learned potential proposed the structures, r²SCAN+rVV10 converged them, and any other method is a single point on those. This sort of step missed our check against measurements. Against 4 measured apparent activation energies, of silanes with silica's OH and of water with Al–CH₃, with zero-point terms added, r²SCAN+rVV10 was off by 0.27 eV on average (31% of their mean size), and too low in 2. On the same structures the error was 0.26 eV (30%) in HSE06-D3(BJ), 0.28 eV (33%) in rev-vdW-DF2, 0.48 eV (56%) in RPBE. Of 5 differences over 0.3 eV between those cases, r²SCAN+rVV10 had the right sign in 3, and was off by 0.45 eV (55%) on average. One reference was measured in supercritical CO₂, and one is our slope through two measured rates. No barrier of a metal precursor, or on a nitride, was checked. As a rough test of energies, one molecule's ligand exchanges in r²SCAN+rVV10 released this share of a whole cycle's measured heat, which includes the film's condensation: 72% for Al₂O₃. RPBE has no dispersion term, so can put a state that dispersion binds, as it does a large adsorbed molecule, far too high. The methods' agreement is therefore also counted without it. A value “on a cluster” is a hybrid's on the slab, corrected to the named method on a cluster that is cut from it, and so isn't independent of that hybrid's."], "members": [{"member": "SiH(NMe₂)₃", "r²SCAN+rVV10": 1.55, "CCSD(T) on a cluster": 1.66, "HSE06-D3(BJ)": 1.51, "rev-vdW-DF2": 1.49, "RPBE": 2.44, "ωB97M-V": 1.66}, {"member": "SiMe(NMe₂)₃", "r²SCAN+rVV10": 2.07, "CCSD(T) on a cluster": 2.08, "HSE06-D3(BJ)": 2.1, "rev-vdW-DF2": 2.04, "RPBE": 3.13, "ωB97M-V": 2.06}, {"member": "SiMe₂(NMe₂)₂", "r²SCAN+rVV10": 1.72, "CCSD(T) on a cluster": 1.76, "HSE06-D3(BJ)": 1.73, "rev-vdW-DF2": 1.69, "RPBE": 2.75, "ωB97M-V": 1.76}, {"member": "SiMe₃(NMe₂)", "r²SCAN+rVV10": 1.6, "CCSD(T) on a cluster": 1.63, "HSE06-D3(BJ)": 1.61, "rev-vdW-DF2": 1.57, "RPBE": 2.48, "ωB97M-V": 1.65}], "agreement": {"margin": 0.03, "all methods but CCSD(T) on a cluster and RPBE": {"on_each_member's_sign": {"agree": 4, "disagree": 0}, "on_each_pair's_order": {"agree": 5, "disagree": 0, "too_close_to_tell": 1}}, "all methods": {"on_each_member's_sign": {"agree": 4, "disagree": 0}, "on_each_pair's_order": {"agree": 5, "disagree": 0, "too_close_to_tell": 1}}, "HSE06-D3(BJ) against r²SCAN+rVV10": {"on_each_member's_sign": {"agree": 4, "disagree": 0}, "on_each_pair's_order": {"agree": 6, "disagree": 0}, "mean_difference": 0.0025, "mean_absolute_difference_as_percent_of_the_mean_size": 1.3, "mean_absolute_difference_in_changes_between_members_as_percent_of_their_mean_size": 12.5}, "rev-vdW-DF2 against r²SCAN+rVV10": {"on_each_member's_sign": {"agree": 4, "disagree": 0}, "on_each_pair's_order": {"agree": 6, "disagree": 0}, "mean_difference": -0.0375, "mean_absolute_difference_as_percent_of_the_mean_size": 2.2, "mean_absolute_difference_in_changes_between_members_as_percent_of_their_mean_size": 5.4}, "ωB97M-V against r²SCAN+rVV10": {"on_each_member's_sign": {"agree": 4, "disagree": 0}, "on_each_pair's_order": {"agree": 5, "disagree": 0, "too_close_to_tell": 1}, "mean_difference": 0.0475, "mean_absolute_difference_as_percent_of_the_mean_size": 3.0, "mean_absolute_difference_in_changes_between_members_as_percent_of_their_mean_size": 22.0}, "CCSD(T) on a cluster against r²SCAN+rVV10": {"on_each_member's_sign": {"agree": 4, "disagree": 0}, "on_each_pair's_order": {"agree": 5, "disagree": 0, "too_close_to_tell": 1}, "mean_difference": 0.0475, "mean_absolute_difference_as_percent_of_the_mean_size": 2.7, "mean_absolute_difference_in_changes_between_members_as_percent_of_their_mean_size": 18.5}, "RPBE against r²SCAN+rVV10": {"on_each_member's_sign": {"agree": 4, "disagree": 0}, "on_each_pair's_order": {"agree": 6, "disagree": 0}, "mean_difference": 0.965, "mean_absolute_difference_as_percent_of_the_mean_size": 55.6, "mean_absolute_difference_in_changes_between_members_as_percent_of_their_mean_size": 40.5}}}, {"quantity": "the saddle's energy from the gas, in eV", "methods_and_checks": ["Plane-wave PAW DFT on slabs in the DFT code, with no zero-point terms. A learned potential proposed the structures, r²SCAN+rVV10 converged them, and any other method is a single point on those. This sort of step missed our check against measurements. Against 4 measured apparent activation energies, of silanes with silica's OH and of water with Al–CH₃, with zero-point terms added, r²SCAN+rVV10 was off by 0.27 eV on average (31% of their mean size), and too low in 2. On the same structures the error was 0.26 eV (30%) in HSE06-D3(BJ), 0.28 eV (33%) in rev-vdW-DF2, 0.48 eV (56%) in RPBE. Of 5 differences over 0.3 eV between those cases, r²SCAN+rVV10 had the right sign in 3, and was off by 0.45 eV (55%) on average. One reference was measured in supercritical CO₂, and one is our slope through two measured rates. No barrier of a metal precursor, or on a nitride, was checked. As a rough test of energies, one molecule's ligand exchanges in r²SCAN+rVV10 released this share of a whole cycle's measured heat, which includes the film's condensation: 72% for Al₂O₃. RPBE has no dispersion term, so can put a state that dispersion binds, as it does a large adsorbed molecule, far too high. The methods' agreement is therefore also counted without it. A value “on a cluster” is a hybrid's on the slab, corrected to the named method on a cluster that is cut from it, and so isn't independent of that hybrid's."], "members": [{"member": "SiH(NMe₂)₃", "r²SCAN+rVV10": 0.84, "CCSD(T) on a cluster": 0.9, "HSE06-D3(BJ)": 0.8, "rev-vdW-DF2": 0.91, "RPBE": 2.44, "ωB97M-V": 0.91}, {"member": "SiMe(NMe₂)₃", "r²SCAN+rVV10": 1.4, "CCSD(T) on a cluster": 1.38, "HSE06-D3(BJ)": 1.39, "rev-vdW-DF2": 1.49, "RPBE": 3.13, "ωB97M-V": 1.36}, {"member": "SiMe₂(NMe₂)₂", "r²SCAN+rVV10": 1.12, "CCSD(T) on a cluster": 1.11, "HSE06-D3(BJ)": 1.07, "rev-vdW-DF2": 1.15, "RPBE": 2.75, "ωB97M-V": 1.12}, {"member": "SiMe₃(NMe₂)", "r²SCAN+rVV10": 1.08, "CCSD(T) on a cluster": 1.09, "HSE06-D3(BJ)": 1.02, "rev-vdW-DF2": 1.11, "RPBE": 2.48, "ωB97M-V": 1.1}], "agreement": {"margin": 0.03, "all methods but CCSD(T) on a cluster and RPBE": {"on_each_member's_sign": {"agree": 4, "disagree": 0}, "on_each_pair's_order": {"agree": 5, "disagree": 0, "too_close_to_tell": 1}}, "all methods": {"on_each_member's_sign": {"agree": 4, "disagree": 0}, "on_each_pair's_order": {"agree": 5, "disagree": 0, "too_close_to_tell": 1}}, "HSE06-D3(BJ) against r²SCAN+rVV10": {"on_each_member's_sign": {"agree": 4, "disagree": 0}, "on_each_pair's_order": {"agree": 6, "disagree": 0}, "mean_difference": -0.04, "mean_absolute_difference_as_percent_of_the_mean_size": 3.6, "mean_absolute_difference_in_changes_between_members_as_percent_of_their_mean_size": 9.3}, "rev-vdW-DF2 against r²SCAN+rVV10": {"on_each_member's_sign": {"agree": 4, "disagree": 0}, "on_each_pair's_order": {"agree": 6, "disagree": 0}, "mean_difference": 0.055, "mean_absolute_difference_as_percent_of_the_mean_size": 5.0, "mean_absolute_difference_in_changes_between_members_as_percent_of_their_mean_size": 12.8}, "ωB97M-V against r²SCAN+rVV10": {"on_each_member's_sign": {"agree": 4, "disagree": 0}, "on_each_pair's_order": {"agree": 5, "disagree": 0, "too_close_to_tell": 1}, "mean_difference": 0.0125, "mean_absolute_difference_as_percent_of_the_mean_size": 2.9, "mean_absolute_difference_in_changes_between_members_as_percent_of_their_mean_size": 20.3}, "CCSD(T) on a cluster against r²SCAN+rVV10": {"on_each_member's_sign": {"agree": 4, "disagree": 0}, "on_each_pair's_order": {"agree": 5, "disagree": 0, "too_close_to_tell": 1}, "mean_difference": 0.01, "mean_absolute_difference_as_percent_of_the_mean_size": 2.3, "mean_absolute_difference_in_changes_between_members_as_percent_of_their_mean_size": 15.1}, "RPBE against r²SCAN+rVV10": {"on_each_member's_sign": {"agree": 4, "disagree": 0}, "on_each_pair's_order": {"agree": 6, "disagree": 0}, "mean_difference": 1.59, "mean_absolute_difference_as_percent_of_the_mean_size": 143.2, "mean_absolute_difference_in_changes_between_members_as_percent_of_their_mean_size": 59.3}}}, {"quantity": "the adsorption energy, in eV", "methods_and_checks": ["Plane-wave PAW DFT on slabs in the DFT code, with no zero-point terms. A learned potential proposed the structures, r²SCAN+rVV10 converged them, and any other method is a single point on those. This sort of step missed our check against measurements. Against 4 measured apparent activation energies, of silanes with silica's OH and of water with Al–CH₃, with zero-point terms added, r²SCAN+rVV10 was off by 0.27 eV on average (31% of their mean size), and too low in 2. On the same structures the error was 0.26 eV (30%) in HSE06-D3(BJ), 0.28 eV (33%) in rev-vdW-DF2, 0.48 eV (56%) in RPBE. Of 5 differences over 0.3 eV between those cases, r²SCAN+rVV10 had the right sign in 3, and was off by 0.45 eV (55%) on average. One reference was measured in supercritical CO₂, and one is our slope through two measured rates. No barrier of a metal precursor, or on a nitride, was checked. As a rough test of energies, one molecule's ligand exchanges in r²SCAN+rVV10 released this share of a whole cycle's measured heat, which includes the film's condensation: 72% for Al₂O₃. RPBE has no dispersion term, so can put a state that dispersion binds, as it does a large adsorbed molecule, far too high. The methods' agreement is therefore also counted without it. A value “on a cluster” is a hybrid's on the slab, corrected to the named method on a cluster that is cut from it, and so isn't independent of that hybrid's."], "members": [{"member": "SiH(NMe₂)₃", "r²SCAN+rVV10": -0.71, "CCSD(T) on a cluster": -0.76, "HSE06-D3(BJ)": -0.71, "rev-vdW-DF2": -0.58, "RPBE": 0.62, "ωB97M-V": -0.75}, {"member": "SiMe(NMe₂)₃", "r²SCAN+rVV10": -0.66, "CCSD(T) on a cluster": -0.7, "HSE06-D3(BJ)": -0.71, "rev-vdW-DF2": -0.55, "RPBE": 0.45, "ωB97M-V": -0.7}, {"member": "SiMe₂(NMe₂)₂", "r²SCAN+rVV10": -0.61, "CCSD(T) on a cluster": -0.65, "HSE06-D3(BJ)": -0.66, "rev-vdW-DF2": -0.53, "RPBE": 0.31, "ωB97M-V": -0.64}, {"member": "SiMe₃(NMe₂)", "r²SCAN+rVV10": -0.52, "CCSD(T) on a cluster": -0.54, "HSE06-D3(BJ)": -0.58, "rev-vdW-DF2": -0.46, "RPBE": 0.26, "ωB97M-V": -0.55}], "agreement": {"margin": 0.03, "all methods but CCSD(T) on a cluster and RPBE": {"on_each_member's_sign": {"agree": 4, "disagree": 0}, "on_each_pair's_order": {"agree": 4, "disagree": 0, "too_close_to_tell": 2}}, "all methods": {"on_each_member's_sign": {"agree": 0, "disagree": 4}, "on_each_pair's_order": {"agree": 0, "disagree": 6}}, "HSE06-D3(BJ) against r²SCAN+rVV10": {"on_each_member's_sign": {"agree": 4, "disagree": 0}, "on_each_pair's_order": {"agree": 5, "disagree": 0, "too_close_to_tell": 1}, "mean_difference": -0.04, "mean_absolute_difference_as_percent_of_the_mean_size": 6.4, "mean_absolute_difference_in_changes_between_members_as_percent_of_their_mean_size": 29.0}, "rev-vdW-DF2 against r²SCAN+rVV10": {"on_each_member's_sign": {"agree": 4, "disagree": 0}, "on_each_pair's_order": {"agree": 4, "disagree": 0, "too_close_to_tell": 2}, "mean_difference": 0.095, "mean_absolute_difference_as_percent_of_the_mean_size": 15.2, "mean_absolute_difference_in_changes_between_members_as_percent_of_their_mean_size": 38.7}, "ωB97M-V against r²SCAN+rVV10": {"on_each_member's_sign": {"agree": 4, "disagree": 0}, "on_each_pair's_order": {"agree": 6, "disagree": 0}, "mean_difference": -0.035, "mean_absolute_difference_as_percent_of_the_mean_size": 5.6, "mean_absolute_difference_in_changes_between_members_as_percent_of_their_mean_size": 6.5}, "CCSD(T) on a cluster against r²SCAN+rVV10": {"on_each_member's_sign": {"agree": 4, "disagree": 0}, "on_each_pair's_order": {"agree": 6, "disagree": 0}, "mean_difference": -0.0375, "mean_absolute_difference_as_percent_of_the_mean_size": 6.0, "mean_absolute_difference_in_changes_between_members_as_percent_of_their_mean_size": 14.5}, "RPBE against r²SCAN+rVV10": {"on_each_member's_sign": {"agree": 0, "disagree": 4}, "on_each_pair's_order": {"agree": 0, "disagree": 6}, "mean_difference": 1.04, "mean_absolute_difference_as_percent_of_the_mean_size": 165.6, "mean_absolute_difference_in_changes_between_members_as_percent_of_their_mean_size": 296.8}}}, {"quantity": "the reaction energy, in eV", "methods_and_checks": ["Plane-wave PAW DFT on slabs in the DFT code, with no zero-point terms. A learned potential proposed the structures, r²SCAN+rVV10 converged them, and any other method is a single point on those. This sort of step missed our check against measurements. Against 4 measured apparent activation energies, of silanes with silica's OH and of water with Al–CH₃, with zero-point terms added, r²SCAN+rVV10 was off by 0.27 eV on average (31% of their mean size), and too low in 2. On the same structures the error was 0.26 eV (30%) in HSE06-D3(BJ), 0.28 eV (33%) in rev-vdW-DF2, 0.48 eV (56%) in RPBE. Of 5 differences over 0.3 eV between those cases, r²SCAN+rVV10 had the right sign in 3, and was off by 0.45 eV (55%) on average. One reference was measured in supercritical CO₂, and one is our slope through two measured rates. No barrier of a metal precursor, or on a nitride, was checked. As a rough test of energies, one molecule's ligand exchanges in r²SCAN+rVV10 released this share of a whole cycle's measured heat, which includes the film's condensation: 72% for Al₂O₃. RPBE has no dispersion term, so can put a state that dispersion binds, as it does a large adsorbed molecule, far too high. The methods' agreement is therefore also counted without it. A value “on a cluster” is a hybrid's on the slab, corrected to the named method on a cluster that is cut from it, and so isn't independent of that hybrid's."], "members": [{"member": "SiH(NMe₂)₃", "r²SCAN+rVV10": -0.49, "CCSD(T) on a cluster": -0.57, "HSE06-D3(BJ)": -0.61, "rev-vdW-DF2": -0.4, "RPBE": 0.23, "ωB97M-V": -0.55}, {"member": "SiMe(NMe₂)₃", "r²SCAN+rVV10": -0.39, "CCSD(T) on a cluster": -0.46, "HSE06-D3(BJ)": -0.52, "rev-vdW-DF2": -0.29, "RPBE": 0.48, "ωB97M-V": -0.44}, {"member": "SiMe₂(NMe₂)₂", "r²SCAN+rVV10": -0.46, "HSE06-D3(BJ)": -0.58, "rev-vdW-DF2": -0.37, "RPBE": 0.24, "ωB97M-V": -0.51}, {"member": "SiMe₃(NMe₂)", "r²SCAN+rVV10": -0.38, "CCSD(T) on a cluster": -0.42, "HSE06-D3(BJ)": -0.52, "rev-vdW-DF2": -0.32, "RPBE": 0.13, "ωB97M-V": -0.41}], "agreement": {"margin": 0.03, "all methods but CCSD(T) on a cluster and RPBE": {"on_each_member's_sign": {"agree": 4, "disagree": 0}, "on_each_pair's_order": {"agree": 4, "disagree": 0, "too_close_to_tell": 2}}, "all methods": {"on_each_member's_sign": {"agree": 0, "disagree": 4}, "on_each_pair's_order": {"agree": 2, "disagree": 3, "too_close_to_tell": 1}}, "HSE06-D3(BJ) against r²SCAN+rVV10": {"on_each_member's_sign": {"agree": 4, "disagree": 0}, "on_each_pair's_order": {"agree": 4, "disagree": 0, "too_close_to_tell": 2}, "mean_difference": -0.128, "mean_absolute_difference_as_percent_of_the_mean_size": 29.7, "mean_absolute_difference_in_changes_between_members_as_percent_of_their_mean_size": 17.5}, "rev-vdW-DF2 against r²SCAN+rVV10": {"on_each_member's_sign": {"agree": 4, "disagree": 0}, "on_each_pair's_order": {"agree": 4, "disagree": 0, "too_close_to_tell": 2}, "mean_difference": 0.085, "mean_absolute_difference_as_percent_of_the_mean_size": 19.8, "mean_absolute_difference_in_changes_between_members_as_percent_of_their_mean_size": 30.0}, "ωB97M-V against r²SCAN+rVV10": {"on_each_member's_sign": {"agree": 4, "disagree": 0}, "on_each_pair's_order": {"agree": 4, "disagree": 0, "too_close_to_tell": 2}, "mean_difference": -0.0475, "mean_absolute_difference_as_percent_of_the_mean_size": 11.0, "mean_absolute_difference_in_changes_between_members_as_percent_of_their_mean_size": 22.5}, "RPBE against r²SCAN+rVV10": {"on_each_member's_sign": {"agree": 0, "disagree": 4}, "on_each_pair's_order": {"agree": 2, "disagree": 2, "too_close_to_tell": 2}, "mean_difference": 0.7, "mean_absolute_difference_as_percent_of_the_mean_size": 162.8, "mean_absolute_difference_in_changes_between_members_as_percent_of_their_mean_size": 275.0}, "CCSD(T) on a cluster against r²SCAN+rVV10": {"on_each_member's_sign": {"agree": 3, "disagree": 0}, "on_each_pair's_order": {"agree": 2, "disagree": 0, "too_close_to_tell": 1}, "mean_difference": -0.0633, "mean_absolute_difference_as_percent_of_the_mean_size": 15.1, "mean_absolute_difference_in_changes_between_members_as_percent_of_their_mean_size": 36.4}}}]}